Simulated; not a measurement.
{"formula": "NiS", "space_group": "R3m", "property": "relaxed structure and ground state", "method": {"name": "rev-vdW-DF2", "program": "VASP 6.6.1", "in_general": "The crystal is relaxed with density functional theory in VASP, a plane-wave PAW code, using rev-vdW-DF2, a nonlocal van der Waals functional, with spin. DFT starts from a learned potential's guess (PET-MAD or PET-OMat) where that lies near the starting structure, and from the starting structure too where the guess goes far. A few collinear magnetic orders are tried wherever a moment survives, and the relaxation keeps the starting symmetry unless such an order lowers it. All this is at 0 K, for perfectly ordered crystals, without zero-point energy, spin–orbit coupling or a Hubbard U. VASP gives the energies, forces and stresses, and our own optimiser moves the atoms and the cell, with the stress corrected for the finite cutoff."}, "structure": {"cell": {"a": 9.519, "c": 3.138}, "sites": [["Ni", "9b", 0.088, 0.912, 0], ["S", "9b", 0.221, 0.779, 0.1442]], "relaxed_in": "rev-vdW-DF2", "starting_structure": "a measured one from the Crystallography Open Database", "before_relaxation": {"space_group": "R3m", "cell": {"a": 9.607, "c": 3.143}, "sites": [["Ni", "9b", 0.0877, 0.9123, 0], ["S", "9b", 0.2211, 0.7789, 0.1421]]}}, "values": {"volume_Å3_per_atom": 13.68, "density_g_per_cm3": 5.51, "formation_energy_eV_per_atom": -0.442, "band_gap_eV": 0.0, "magnetic_order": "none"}, "measured": ["Measured at an unlisted temperature: a = 9.607 Å and c = 3.143 Å (Grice and Ferguson, The Canadian Mineralogist 12, 248, 1974; COD 9004078). The relaxed volume is 2.0% smaller. In the measured cell, the relaxed fractional coordinates put every atom within 0.01 Å of its measured place."], "notes_on_the_results": {"notes": ["Relaxed NiS: space group R3m, 6 atoms in the primitive cell, 13.68 Å³ per atom, 5.51 g/cm³", "Neighbours: Ni has 5 S (1 at 2.24, 2 at 2.26 and 2 at 2.35 Å) and 2 Ni at 2.51 Å. S has 5 Ni (1 at 2.24, 2 at 2.26 and 2 at 2.35 Å).", "Formation energy: −0.442 eV per atom, from ferromagnetic fcc Ni (space group Fm-3m) and orthorhombic S₈ (space group Fddd).", "Magnetism: no moments. No lower state came from starting with parallel or opposed spins.", "Band gap (rev-vdW-DF2): none, so it is a metal. The density of states at the Fermi level, averaged over about 0.1 eV, is 0.51 per eV per atom."]}, "run_times": {"this_calculation": ["VASP, rev-vdW-DF2 single point, 11 runs: from 32 s (6 atoms, 360 k-points, light settings) to 4.6 min (12 atoms, 180 k-points, spin-polarised, light settings) on 16 vCPUs, summing to 22 min.", "The learned potential PET-OMat, finite-difference Hessian to precondition DFT's relaxation (6 atoms): 10 s on 4 vCPUs (AMD EPYC).", "VASP, rev-vdW-DF2 relaxation (6 atoms, 250 k-points, 4 steps): 2.9 min on 16 vCPUs (AMD EPYC).", "VASP, rev-vdW-DF2 single point with band energies (6 atoms, 512 k-points, bands at 184 k-points): 2.2 min on 16 vCPUs (AMD EPYC).", "Together these used 7.1 vCPU-hours."]}}